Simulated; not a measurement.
{"material": "amorphous SiO₂/largely crystalline HfO₂ with an oxide layer of 75% Pm and 25% Mg", "family": "dipole layers between amorphous silica and largely crystalline hafnia", "design": {"dopant": "Pm", "codopant": "Mg", "share": 25}, "added_cations_1e14_per_cm2": {"Mg": 1.81, "Pm": 5.44}, "method": "Learned potentials made this structure. NEP89 quenched the two films, and PET-MAD relaxed them, and then, with every mass set to 25 u, melted the middle of the stack at 5000 K, held it at 3200 K for 4.5 ps, cooled it to 1400 K in 9 ps and then to 100 K, and relaxed it. r²SCAN in our DFT code at 500 eV (PAW, Γ point, dipole correction) then relaxed it for up to 12 steps, towards 0.12 eV/Å. Atoms tagged 0 stayed where the potentials put them, and those tagged 2 moved as one body. The undoped stacks' and crystalline oxides' values were calculated beforehand in our DFT code, with the same PAW files. A threshold shift is the vacuum step of a blank, which is the same stack with a layer of HfO₂, less this stack's. The learned potential is poor for open 4f shells, so it melted La in place of Pm, and only the DFT relaxation tells the two apart. There Pm is trivalent, with its 4f electrons held in the core, so their levels are left out of the gap.", "check_against_measurements": "This method missed its check: for six elements, differences between mean shifts were 0.32 V off, where 0.25 was allowed and predicting no change gives 0.44. That supports a large change's direction, and not its size. The other quantities are unchecked. No measured shift was compared for Pm.", "limits": "There is no silicon channel, gate metal or fixed charge, and the layer was put at the interface by hand. The potentials have no explicit long-range electrostatics. PET-MAD's energies favour large dipoles more than r²SCAN's do, so it probably exaggerates differences between layers. The slab's free faces can set its gap. The melt's height is fixed by an assumed volume for each oxide, which the added thickness mostly repeats.", "note": "This is one small glass. Its step scatters from glass to glass by 0.6 to 1.2 V, depending on the layer, so only the mean of many is a prediction. A state's shares are as our DFT code divides it among the atoms, and another division would give other shares.", "caution": "Some of these results are doubtful; see the notes after them.", "zero_of_the_shifts": "The blank only adds HfO₂ to HfO₂, which should shift nothing, yet its vacuum step lies 0.26 ± 0.05 V from that of the stack with no layer, for an unknown cause. So the zero of these shifts is unsure by about that much, and those from the blank were mostly more negative than the measured ones.", "threshold_shift_of_all_cells_V": {"mean": -0.619, "standard_error": 0.078, "cells": 128, "mean_from_the_stack_with_no_layer": -0.355}, "r2SCAN": {"vacuum_step_hafnia_less_silica_eV": 1.055, "slab_gap_eV": 1.848, "highest_filled_state_shares": {"Si": 0.0, "O": 0.95, "Hf": 0.05, "Mg": 0.0, "Pm": 0.0}, "lowest_empty_state_shares": {"Si": 0.5, "O": 0.5, "Hf": 0.0, "Mg": 0.0, "Pm": 0.0}, "threshold_shift_V": -3.137, "largest_force_left_eV_per_angstrom": 0.098, "dopants": {"Mg": {"effective_coordination_number": 4.51, "oxygen_bond_angstrom": 2.081, "share_of_its_oxygens_on_Si": 0.33, "share_of_its_oxygens_on_Hf": 0.67}, "Pm": {"effective_coordination_number": 5.38, "oxygen_bond_angstrom": 2.35, "share_of_its_oxygens_on_Si": 0.52, "share_of_its_oxygens_on_Hf": 0.64}}, "Si_O_Si_bridges": 40, "oxygens_on_one_Si": 15, "O_O_bonds": 0}, "structure_from_the_learned_potentials": {"cell_angstrom": [10.5, 10.5, 29.0], "elements": "Si Si Si O O Si O Si O O O O O Si O Si O Si O O O Si O O Si O O O O O Si Si Si O Si Si O Si O O O O Si O Si O O O O O Si Si O O O Si Si O O O Si O O Si O O O O O O O O Hf O O O Hf O O O O O O O O O O O Hf Hf O O O O Hf O Hf Hf Hf Hf Hf O O O O Hf O Hf O Hf Hf O O O O Hf O O Hf O Hf Hf Hf O O Hf Hf O Hf Hf O O O O Hf O O O O O O O O O Mg O Pm O O O Pm O O O O Pm Pm O Pm O O Pm Mg", "tags": "1000001001111010101000100000111111001100000110100011111111101111011010001222122122122221111112211121212112121222112111222112211122122121112212211111111111111111111", "positions_angstrom": [[5.844, 7.244, 14.007], [4.351, 6.326, 8.749], [2.448, 8.462, 7.9], [2.838, 4.144, 6.06], [7.627, 9.33, 5.202], [5.653, 1.527, 7.65], [5.137, 0.777, 8.958], [7.677, 0.293, 5.897], [6.146, 0.677, 6.33], [3.019, 5.487, 12.927], [8.746, 9.287, 13.306], [3.916, 6.055, 10.318], [5.268, 7.655, 12.517], [7.079, 5.138, 6.003], [5.685, 2.658, 17.915], [1.261, 4.443, 6.31], [10.198, 7.626, 11.095], [0.442, 7.311, 6.251], [4.39, 9.332, 10.576], [1.574, 8.473, 6.517], [0.241, 3.421, 5.509], [9.214, 2.897, 5.825], [6.884, 5.976, 14.018], [8.537, 1.519, 5.166], [8.112, 7.9, 5.832], [5.745, 7.101, 8.591], [7.882, 7.853, 7.453], [10.353, 6.924, 7.702], [10.216, 5.33, 9.998], [2.732, 3.762, 10.801], [0.732, 8.754, 10.586], [9.863, 1.02, 10.886], [9.238, 6.358, 10.911], [8.838, 5.632, 12.231], [7.291, 6.694, 8.442], [4.309, 4.074, 6.739], [6.484, 9.945, 11.916], [7.749, 10.455, 12.868], [3.362, 9.729, 8.248], [4.557, 2.524, 7.051], [8.149, 4.062, 5.441], [8.451, 0.153, 7.315], [8.473, 1.536, 8.183], [10.386, 10.089, 10.366], [3.891, 0.007, 9.599], [7.405, 5.312, 7.594], [1.432, 8.258, 9.19], [3.285, 7.091, 7.814], [7.002, 2.208, 8.253], [9.685, 7.836, 5.398], [5.056, 9.206, 12.061], [2.293, 9.394, 13.172], [8.022, 6.642, 9.862], [5.136, 4.19, 12.017], [2.848, 7.887, 16.662], [8.456, 2.943, 15.531], [2.25, 2.276, 11.276], [9.065, 1.59, 9.634], [8.731, 1.027, 12.028], [4.376, 4.826, 8.173], [3.731, 4.904, 11.566], [4.727, 6.734, 15.045], [2.533, 2.203, 12.844], [0.243, 5.65, 8.584], [0.984, 4.418, 7.93], [2.894, 1.079, 10.317], [3.903, 9.839, 13.074], [9.368, 2.627, 7.423], [8.515, 1.648, 16.53], [7.318, 6.586, 5.268], [1.026, 5.926, 5.672], [5.529, 4.662, 5.813], [1.195, 9.783, 19.739], [3.854, 6.408, 22.011], [6.341, 1.161, 23.77], [3.854, 9.907, 22.013], [6.522, 2.871, 19.694], [6.384, 6.408, 21.814], [1.136, 6.404, 21.835], [5.414, 4.589, 20.231], [6.34, 4.659, 23.768], [3.542, 1.154, 23.831], [8.446, 3.02, 19.123], [8.781, 8.155, 23.834], [1.096, 4.654, 23.791], [6.341, 8.164, 23.764], [9.11, 2.901, 22.019], [6.576, 8.532, 14.614], [6.655, 9.738, 19.653], [9.096, 8.197, 17.85], [5.13, 1.2, 20.091], [0.182, 3.066, 17.887], [5.148, 8.211, 20.199], [6.383, 9.914, 21.81], [2.393, 6.405, 23.414], [4.391, 0.857, 16.182], [3.882, 8.251, 18.312], [1.978, 3.853, 16.93], [10.228, 1.152, 22.314], [9.187, 1.198, 18.502], [7.634, 9.906, 23.398], [2.404, 7.961, 19.642], [1.138, 9.906, 21.833], [5.081, 6.634, 18.093], [10.426, 4.681, 20.191], [2.392, 2.903, 23.414], [7.413, 5.216, 18.622], [10.225, 4.652, 22.316], [10.165, 6.478, 18.231], [7.634, 6.405, 23.401], [2.393, 9.905, 23.415], [9.11, 9.903, 22.017], [10.125, 8.531, 16.086], [0.6, 2.01, 11.256], [6.385, 2.904, 21.811], [9.349, 4.592, 18.258], [1.896, 2.3, 15.574], [1.286, 5.335, 15.701], [7.633, 2.902, 23.4], [3.541, 8.155, 23.83], [4.972, 4.657, 22.295], [2.77, 6.293, 14.844], [6.262, 6.423, 19.703], [1.138, 2.899, 21.832], [3.856, 2.906, 22.015], [1.082, 6.38, 19.686], [4.185, 1.262, 18.199], [2.753, 10.18, 18.44], [4.971, 8.159, 22.292], [4.973, 1.157, 22.294], [6.874, 3.285, 15.011], [1.097, 8.156, 23.791], [8.78, 4.652, 23.832], [2.081, 5.101, 18.617], [10.226, 8.155, 22.316], [7.994, 9.993, 17.949], [0.158, 1.139, 20.1], [10.42, 8.242, 20.157], [1.097, 1.156, 23.791], [8.783, 1.151, 23.833], [5.334, 9.77, 18.095], [9.111, 6.404, 22.022], [3.54, 4.656, 23.829], [7.694, 0.957, 19.901], [0.776, 1.983, 13.974], [9.415, 2.842, 14.226], [7.32, 3.889, 12.827], [1.873, 9.016, 11.654], [1.383, 0.025, 13.865], [7.893, 7.234, 16.648], [6.622, 10.396, 15.997], [7.659, 7.968, 19.501], [2.724, 2.517, 18.468], [8.691, 4.356, 16.344], [2.087, 8.076, 14.092], [1.537, 9.771, 16.182], [4.055, 2.45, 14.585], [6.994, 0.892, 13.937], [6.166, 5.211, 16.486], [3.764, 4.376, 15.902], [0.038, 10.035, 18.112], [8.964, 7.378, 14.535], [1.185, 2.993, 19.744]]}, "structure_after_r2SCAN": {"cell_angstrom": [10.5, 10.5, 29.0], "elements": "Si Si Si O O Si O Si O O O O O Si O Si O Si O O O Si O O Si O O O O O Si Si Si O Si Si O Si O O O O Si O Si O O O O O Si Si O O O Si Si O O O Si O O Si O O O O O O O O Hf O O O Hf O O O O O O O O O O O Hf Hf O O O O Hf O Hf Hf Hf Hf Hf O O O O Hf O Hf O Hf Hf O O O O Hf O O Hf O Hf Hf Hf O O Hf Hf O Hf Hf O O O O Hf O O O O O O O O O Mg O Pm O O O Pm O O O O Pm Pm O Pm O O Pm Mg", "tags": "1000001001111010101000100000111111001100000110100011111111101111011010001222122122122221111112211121212112121222112111222112211122122121112212211111111111111111111", "positions_angstrom": [[5.904, 7.235, 13.975], [4.351, 6.326, 8.749], [2.448, 8.462, 7.9], [2.838, 4.144, 6.06], [7.627, 9.33, 5.202], [5.653, 1.527, 7.65], [5.172, 0.74, 8.934], [7.677, 0.293, 5.897], [6.146, 0.677, 6.33], [3.134, 5.431, 12.9], [8.83, 9.056, 13.066], [3.93, 6.064, 10.305], [5.359, 7.633, 12.474], [7.079, 5.138, 6.003], [5.744, 2.419, 17.752], [1.261, 4.443, 6.31], [10.182, 7.703, 11.003], [0.442, 7.311, 6.251], [4.467, 9.279, 10.523], [1.574, 8.473, 6.517], [0.241, 3.421, 5.509], [9.214, 2.897, 5.825], [6.921, 5.936, 13.949], [8.537, 1.519, 5.166], [8.112, 7.9, 5.832], [5.745, 7.101, 8.591], [7.882, 7.853, 7.453], [10.353, 6.924, 7.702], [10.274, 5.368, 10.023], [2.843, 3.738, 10.764], [0.786, 8.774, 10.557], [9.973, 1.014, 10.815], [9.272, 6.404, 10.906], [8.905, 5.696, 12.246], [7.291, 6.694, 8.442], [4.309, 4.074, 6.739], [6.563, 9.938, 11.841], [7.888, 10.32, 12.798], [3.362, 9.729, 8.248], [4.557, 2.524, 7.051], [8.149, 4.062, 5.441], [8.451, 0.153, 7.315], [8.473, 1.536, 8.183], [10.569, 10.151, 10.187], [3.935, -0.026, 9.598], [7.405, 5.312, 7.594], [1.471, 8.181, 9.188], [3.285, 7.091, 7.814], [7.002, 2.208, 8.253], [9.685, 7.836, 5.398], [5.147, 9.181, 12.009], [2.393, 9.343, 13.158], [8.042, 6.607, 9.85], [5.262, 4.201, 11.895], [2.823, 7.624, 16.574], [8.403, 2.794, 15.364], [2.328, 2.27, 11.248], [9.059, 1.584, 9.631], [8.915, 0.873, 11.995], [4.376, 4.826, 8.173], [3.819, 4.888, 11.536], [4.828, 6.723, 15.032], [2.599, 2.147, 12.807], [0.299, 5.679, 8.609], [0.984, 4.418, 7.93], [2.969, 1.06, 10.302], [3.987, 9.816, 13.002], [9.368, 2.627, 7.423], [8.466, 1.51, 16.38], [7.318, 6.586, 5.268], [1.026, 5.926, 5.672], [5.529, 4.662, 5.813], [1.208, 9.596, 19.568], [3.897, 6.209, 21.851], [6.384, 0.963, 23.61], [3.897, 9.708, 21.852], [6.545, 2.665, 19.536], [6.427, 6.209, 21.653], [1.18, 6.205, 21.674], [5.45, 4.384, 20.063], [6.383, 4.46, 23.607], [3.585, 0.955, 23.671], [8.462, 2.834, 18.946], [8.824, 7.957, 23.673], [1.139, 4.456, 23.63], [6.384, 7.966, 23.603], [9.154, 2.702, 21.858], [6.708, 8.495, 14.55], [6.666, 9.561, 19.488], [9.101, 8.004, 17.703], [5.163, 0.973, 19.913], [0.237, 2.95, 17.718], [5.162, 8.027, 20.026], [6.426, 9.716, 21.649], [2.436, 6.206, 23.254], [4.486, 0.754, 15.994], [3.92, 8.061, 18.194], [2.049, 3.754, 16.86], [10.271, 0.954, 22.153], [9.198, 1.011, 18.349], [7.677, 9.707, 23.238], [2.423, 7.804, 19.508], [1.181, 9.707, 21.672], [5.111, 6.448, 17.928], [10.45, 4.498, 20.022], [2.436, 2.705, 23.253], [7.436, 5.061, 18.451], [10.268, 4.454, 22.156], [10.19, 6.299, 18.081], [7.677, 6.207, 23.24], [2.436, 9.706, 23.254], [9.153, 9.705, 21.856], [10.151, 8.311, 15.93], [0.681, 2.057, 11.12], [6.428, 2.705, 21.65], [9.36, 4.421, 18.102], [2.03, 2.236, 15.496], [1.34, 5.204, 15.621], [7.676, 2.703, 23.239], [3.584, 7.956, 23.67], [5.015, 4.459, 22.134], [2.863, 6.186, 14.874], [6.273, 6.221, 19.544], [1.181, 2.7, 21.671], [3.899, 2.708, 21.854], [1.101, 6.208, 19.546], [4.206, 1.071, 18.026], [2.75, 9.98, 18.206], [5.014, 7.96, 22.132], [5.016, 0.958, 22.133], [6.827, 3.188, 14.822], [1.14, 7.958, 23.63], [8.823, 4.453, 23.671], [2.183, 4.966, 18.533], [10.27, 7.956, 22.156], [7.999, 9.82, 17.768], [0.186, 0.952, 19.916], [10.437, 8.071, 19.986], [1.14, 0.958, 23.63], [8.826, 0.953, 23.672], [5.342, 9.585, 17.911], [9.154, 6.206, 21.861], [3.583, 4.458, 23.668], [7.742, 0.756, 19.758], [0.843, 1.911, 13.978], [9.428, 2.753, 14.11], [7.328, 4.02, 12.788], [1.912, 8.999, 11.641], [1.471, -0.064, 13.9], [7.901, 7.028, 16.492], [6.64, 10.354, 15.927], [7.667, 7.788, 19.323], [2.776, 2.341, 18.357], [8.625, 4.192, 16.207], [2.241, 8.011, 14.055], [1.543, 9.454, 16.077], [4.088, 2.423, 14.561], [7.233, 0.721, 13.941], [6.287, 5.164, 16.35], [3.86, 4.337, 15.801], [0.052, 9.834, 17.93], [8.921, 7.297, 14.41], [1.21, 2.807, 19.607]]}, "notes_on_the_results": {"known_limit": "Where our DFT code holds a lanthanide's 4f shell in the core, it uses pslibrary's PAW files with an added f projector. That projector was set by agreement with VASP, so a repeat in VASP isn't wholly independent. "}, "run_times": ["melt and quench of 2 cells with the learned potential PET-MAD, 64 runs (163 atoms): 2,687 to 6,973 s each on 4 vCPUs (AMD EPYC, Intel Xeon).", "r²SCAN relaxation in our DFT code, 128 runs (163 atoms): 160 to 1,145 s each on 16 vCPUs (AMD EPYC, Intel Xeon).", "HSE06 single point in our DFT code, 4 runs (163 atoms): 549 to 961 s each on 16 vCPUs (AMD EPYC, Intel Xeon)."]}